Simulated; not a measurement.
{"property": "binding energies and charge levels of a defect pair", "host": "wurtzite GaN", "formula": "GaN", "space_group": "P6_3mc", "defect": "B on a site of Ga next to Sn on a site of Ga", "symbol": "B_Ga–Sn_Ga", "method": "The defects' values and the gaps are calculated by DFT, and not measured. The main ones are the hybrid HSE06's, with r²SCAN's beside them where those were obtained. The program is the DFT code, a plane-wave PAW code, at 420 eV, with one mean-value k-point in each supercell. In every functional the cell is held at r²SCAN's lattice, and the host's sites and the distances between them are r²SCAN's. At each charge r²SCAN relaxed many starts in the small cell (sites, bonds made or broken, spins and random moves), and the best of those in the main cell. HSE06 then relaxed the best few at the charges that might be stable, with further starts where a carrier might settle on one atom. Charged cells have Kumagai and Oba's correction (Phys. Rev. B 89, 195205), by our own code, with the static permittivity. Band edges are the perfect crystal's in the same functional, a hybrid's from a coarse mesh plus r²SCAN's change to a fine one, and they aren't shifted to the measured gap. As a check of the size, r²SCAN's lowest structures were relaxed again in the large cell. There is no spin–orbit coupling, dispersion term or vibrational energy. Each run's spin is collinear and fixed. Open shells with no net spin were tried only on dangling bonds in a covalent crystal, or where some moments had turned over by themselves. Holes on separate anions were mostly tried only with parallel spins, so their net spin is undecided.", "known_error": "Against 60 measured levels of pairs, most of them in Si and none a deep one in an oxide, this method's HSE06 missed by 0.09 eV on average and by at most 0.42, so close levels or spins may be in the wrong order, and 14 of the 60 came out metastable or at or beyond a band's edge. Against 18 measured binding energies HSE06 missed by 0.21 eV on average and by at most 0.74, nearly always binding too strongly. Other functionals' values weren't checked against measurements. Levels in wide-gap oxides and nitrides are probably less sure, since they move with the share of exact exchange. The large cell moved about 95% of r²SCAN's levels and bindings by 0.09 eV or less, though it tends to move a layered host's further. Searching 61 defects again, with three times the random moves, found a lower state in HSE06 for 5 of them, by 0.2 to 0.5 eV, and at 7 of 183 stable charges.", "definitions": "The two parts are nearest neighbours of their kinds of site, and an interstitial lies beside its partner or on an atom beside it. A binding energy is the separate parts' energy less the pair's, so it's positive where they attract. At a fixed charge the parts share it in the cheapest way that their counted states allow, which may leave a hole (h⁺) or an electron (e⁻) to the crystal. At a given Fermi level each has its own stable charge, and electrons come and go at that level. A neutral defect is the lowest of its neutral state and its charged ones with their carriers given to the crystal, at the band's edge or self-trapped. Each charge has the lowest sites, shape and spin that were found for it, so a level may join states on unlike sites. Levels are thermodynamic. Stable charges, structures and unlabelled values are HSE06's. A level at or just beyond an edge is of a localised state, and may lie inside the real gap, above all where HSE06's is too narrow. Another functional's values are for the same charges, from its own valence band, and may lie outside its own gap. They're left out where no such state was obtained in it, or its lowest isn't counted. A state isn't counted if a carrier has over 30% of its weight spread on the far half of the atoms, so shallow, hydrogen-like levels are missing, and such a donor or acceptor shows as charged across the gap. Nor is one in which the host breaks down at an extreme charge, by joining its anions with more holes than the parts bring or by further atoms leaving their sites, though most that have a milder charge's shape do count, as do most pairs with v_O at +2. Such states weren't searched in full. A state's energy is its cell's less the perfect cell's, with its electrons exchanged at the valence band's top and no reservoir for its atoms. Its nearest atoms are in Å from its middle. An atom's moment is the spin in its share of the cell, which can be a neighbour's dangling bond's. A small v is a vacancy.", "notes_with_values_in_HSE06_unless_they_name_another_method": [], "band_gap_eV": {"HSE06": 3.2, "r2SCAN": 2.35}, "binding_energies": {"at_fixed_charge": [{"reaction": "B_Ga(0) + Sn_Ga(+1) → B_Ga–Sn_Ga(+1)", "binding_eV": {"HSE06": 0.11, "r2SCAN": 0.11, "r2SCAN_in_the_large_cell": 0.08}}], "by_fermi_level_in_HSE06": [{"fermi_level": "the valence band's top", "reaction": "B_Ga(+1) + Sn_Ga(+1) + e⁻ → B_Ga–Sn_Ga(+1)", "binding_eV": {"HSE06": 0.06}}, {"fermi_level": "mid-gap", "reaction": "B_Ga(0) + Sn_Ga(+1) → B_Ga–Sn_Ga(+1)", "binding_eV": {"HSE06": 0.11}}, {"fermi_level": "the conduction band's bottom", "reaction": "B_Ga(0) + Sn_Ga(+1) → B_Ga–Sn_Ga(+1)", "binding_eV": {"HSE06": 0.11}}], "between_neutral_defects_in_HSE06": {"binding_eV": {"HSE06": 0.11}, "with_their_carriers_in_the_crystal": ["B_Ga–Sn_Ga(+1)", "Sn_Ga(+1)"]}, "further_apart_in_r2SCAN": {"charge": 1, "about": "Some pairings beyond nearest neighbours, on the nearest pair's kinds of site, each relaxed once at its spin, with no search. A negative energy means that it's bound more strongly.", "pairings": [{"sites_apart_Å": 4.5, "energy_above_the_nearest_pair_eV": {"r2SCAN": 0.09}}, {"sites_apart_Å": 4.5, "energy_above_the_nearest_pair_eV": {"r2SCAN": 0.1}}]}}, "stable_charges_in_HSE06": [1], "charge_transition_levels": [], "parts_alone": {"B_Ga": {"stable_charges_in_HSE06": [1, 0], "charge_transition_levels": [{"transition": "(+1/0)", "above_valence_band_eV": {"HSE06": 0.04, "r2SCAN": -0.42, "r2SCAN_in_the_large_cell": -0.44}, "below_conduction_band_in_HSE06_eV": 3.15}]}, "Sn_Ga": {"stable_charges_in_HSE06": [1], "charge_transition_levels": []}}, "states": [{"method": "HSE06", "charge": 2, "stable_for_fermi_levels_eV": null, "net_spin_μB": 1, "structure": "One B lies 0.53 Å from a 4-fold site of Ga, with 3 N at 1.51 to 1.54 Å. One Sn lies on a 4-fold site of Ga, with 4 N at 2.02 to 2.10 Å. Those two atoms are 3.17 Å apart. Its largest moments, in μB, are 0.82 on N.", "energy_eV": {"HSE06": 1383.335}, "of_which_Kumagai_Oba_correction_eV": 0.64}, {"method": "HSE06", "charge": 1, "stable_for_fermi_levels_eV": [0.0, 3.2], "net_spin_μB": 0, "structure": "One B lies on a 4-fold site of Ga, with 4 N at 1.63 to 1.69 Å. One Sn lies on a 4-fold site of Ga, with 4 N at 2.03 to 2.07 Å. Those two atoms are 3.15 Å apart.", "energy_eV": {"HSE06": 1382.93}, "of_which_Kumagai_Oba_correction_eV": 0.16, "nearest_atoms": ["B -0.79 -1.37 0.01", "Sn 0.79 1.37 -0.01", "N -2.12 -2.12 -0.54", "N 0.59 -2.10 -0.54", "N -0.77 -1.32 1.68", "N -0.84 0.22 -0.58", "N 2.49 0.47 -0.66", "N 0.83 1.43 2.03", "N 0.81 3.32 -0.66"]}, {"method": "HSE06", "charge": 0, "stable_for_fermi_levels_eV": null, "net_spin_μB": 1, "structure": "One B lies on a 4-fold site of Ga, with 4 N at 1.59 to 1.72 Å. One Sn lies on a 4-fold site of Ga, with 4 N at 2.09 to 2.17 Å. Those two atoms are 3.19 Å apart. Its largest moments, in μB, are 0.22 on Sn, 0.19 on N and 0.16 on N.", "energy_eV": {"HSE06": 1386.449}, "of_which_Kumagai_Oba_correction_eV": 0}, {"method": "HSE06", "charge": -1, "stable_for_fermi_levels_eV": null, "net_spin_μB": 0, "structure": "One B lies 0.70 Å from a 4-fold site of Ga, with 3 N at 1.40 to 1.56 Å. One Sn lies on a 4-fold site of Ga, with 4 N at 2.14 to 2.65 Å. Those two atoms are 3.45 Å apart.", "energy_eV": {"HSE06": 1389.761}, "of_which_Kumagai_Oba_correction_eV": 0.17}], "search": {"charges_tried": [-1, 0, 1, 2, 3], "r2SCAN_relaxations_in_the_small_cell": 231, "r2SCAN_relaxations_in_the_main_cell": 21, "HSE06_relaxations": 6}, "host_crystal": {"lattice": "relaxed in r²SCAN", "primitive_cell_Å": ["3.1830 0.0000 0.0000", "-1.5915 2.7566 0.0000", "0.0000 0.0000 5.1833"], "atoms_Å": ["Ga 0.0000 1.8377 0.0001", "Ga 1.5915 0.9189 2.5917", "N 0.0000 1.8377 1.9530", "N 1.5915 0.9189 4.5447"], "static_permittivity_in_r2SCAN_xx_yy_zz": [9.6, 9.6, 10.6], "supercells": {"small": {"atoms": 72, "nearest_image_Å": 9.9}, "main": {"atoms": 156, "nearest_image_Å": 12.6, "matrix": [[3, -1, 1], [-2, -3, 2], [1, -2, -2]], "k_point": [0.23, 0.27, 0.25]}, "large": {"atoms": 312, "nearest_image_Å": 16.4}}}, "run_times": ["search of many r²SCAN relaxations, four at a time, in the small cell, 8 runs (72 atoms): 471 to 1,137 s each on 16 vCPUs (AMD EPYC).", "r²SCAN relaxation, in the main cell, 26 runs: 49 to 324 s each on 8 vCPUs (AMD EPYC, Intel Xeon).", "HSE06 band edges, in the primitive cell (4 atoms): 11 s on 32 vCPUs (AMD EPYC).", "r²SCAN band edges, in the primitive cell, 2 runs (4 atoms): 6 to 9 s each on 32 vCPUs (AMD EPYC).", "HSE06 relaxation, in the main cell, 7 runs: 6 to 15 s each on one H100.", "r²SCAN relaxation, in the large cell: 58 s on 32 vCPUs (AMD EPYC).", "r²SCAN relaxation, in the large cell: 5 s on one H100."]}